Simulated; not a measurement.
{"formula": "K3NpSb2Se6", "space_group": "C2/m", "property": "magnetic ground state among collinear orders", "method": {"name": "r²SCAN+rVV10", "program": "dft", "known_error": "On compounds of Ce, Yb and the actinides in our tests, it told rightly whether a magnet has a net moment or is an antiferromagnet in 29 of 41, and gave moments to 30 of 43 that have no magnetic order."}, "notes": ["The moments are spins alone, and a site's is that within a sphere whose radius is about 0.4 of its atom's shortest bond.", "The values with spin–orbit coupling rest on a further run, with no atom moved and the spins started along c. All the others leave it out. A small change in an actinide's spin doesn't show that the coupling matters little.", "A partly filled 5f shell has several states in r²SCAN, and a calculation can end in one that is up to 0.1 eV per atom above the lowest, with another gap and another ranking of the magnetic orders.", "The moments on neptunium are the spins alone, without the orbital moment, which opposes the spin and is usually as large or larger. The real moments on neptunium, and their order, may be quite different, or they may vanish.", "r²SCAN puts the filled 5f levels of neptunium too high and the empty ones too low, so the real gap may be much wider than r²SCAN's.", "With spin–orbit coupling a gap in r²SCAN+rVV10 is usually too narrow, so it needn't be nearer the real one than the gap without."], "caution": "Some of these results are doubtful; see the notes after them.", "values": {"magnetic_order": "antiferromagnetic", "kind_of_order_is_decided_in_this_method": true, "net_moment_μB_per_formula_unit": 0.0, "site_moments_μB": {"Np": [3.73, -3.73]}, "with_spin_orbit": {"sizes_of_spin_moments_μB": {"Np": 3.59}}, "without_it_on_the_same_k_points": {"sizes_of_spin_moments_μB": {"Np": 3.73}}, "list_of_orders": null}, "structure": {"cell": {"a": 7.324, "b": 12.686, "c": 7.966, "beta": 107.85}, "sites": [["K", "2a", 0, 0, 0], ["K", "4g", 0, 0.3336, 0], ["Np", "2d", 0, 0.5, 0.5], ["Sb", "4h", 0, 0.1668, 0.5], ["Se", "4i", 0.2322, 0, 0.711], ["Se", "8j", 0.2394, 0.3309, 0.711]], "relaxed_in": "r²SCAN+rVV10", "starting_structure": "a calculated one from the Alexandria database"}, "ground_state": {"method": "r²SCAN+rVV10", "program": "dft", "energy_above_hull_meV_per_atom": 16}, "notes_on_the_results": {"notes": ["Spins are opposed in 2/3 of the Np–Np pairs at 7.32 Å and in none at 7.97 Å. The spins form alternating (010) layers, 6.3 Å apart. With its spins parallel, the net moment is 4.00 μB per formula unit, which counts the spin outside the spheres too.", "This is the lowest state found from six collinear starts. With the full k-points, and relaxed only where that promised a gain, this state lies 0.8 meV per Np below parallel spins. Relaxing this order promised next to no gain, so its structure is the one to which the parallel start relaxed.", "The ground state's band edges weren't searched for again with spin–orbit coupling, so its gap with that may be too wide.", "Spin–orbit coupling's changes are from two runs, with it and without it. The run without it is a repeat from larger moments, since a first one ended in another state. The run without it has the ground state's energy to within 3 meV per atom, and no repeat with it ended clearly lower, though a few starts can't rule out a lower state."]}}